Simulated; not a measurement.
{"formula": "BaPt2O6", "space_group": "P-31m", "property": "a calculation that gave no result", "of": {"calculation": "the phonons' Boltzmann equation", "settings": {"functional": "r2SCAN", "temperature": 300, "grain": 100}}, "method": {"name": "the phonons' Boltzmann equation, for the crystal as relaxed in r²SCAN", "program": "dft"}, "notes": ["The remaining notes are on the crystal's structure and ground state.", "Without a U, r²SCAN can turn an insulating oxide or halide with moments into a metal.", "The magnetic orders were compared without spin–orbit coupling, which is strong on Pt, and can change which is lowest.", "r²SCAN can give a metal moments that are too large, or that the real one lacks, and can choose the wrong order."], "caution": "The crystal's structure or ground state is in some doubt; see the notes after the results.", "structure": {"cell": {"a": 5.273, "c": 5.731}, "sites": [["Ba", "1a", 0, 0, 0], ["Pt", "2d", "1/3", "2/3", 0.5], ["O", "6k", 0.3779, 0, 0.3107]], "relaxed_in": "r²SCAN", "starting_structure": "a calculated one from the Open Quantum Materials Database"}, "ground_state": {"method": "r²SCAN", "program": "dft", "energy_above_hull_meV_per_atom": 45, "magnetic_order": "antiferromagnetic"}, "notes_on_the_results": {"notes": ["The conductivity isn't settled, since in 1 of the first 2 pairs of displaced supercells the electrons settled with other magnetic moments than the crystal's at rest. The supercells have other k-points and another smearing than the ground state, which can change a metal's moments too.", "The remaining notes are on the crystal's structure and ground state.", "The Pt ions lie on a symmetry axis and, by a rough count from the net moment, may have their d level partly filled, and no run started from a Jahn–Teller distortion that alternates from ion to ion. So r²SCAN could have missed a gap that needs such a distortion, or an order of the orbitals or charges.", "Spin–orbit coupling takes the ground state's density of states at the Fermi level from 0.08 to 0.40 per eV per atom."]}, "run_times": {"this_calculation": ["Drawing of randomly displaced supercells: 1 s on 4 vCPUs (AMD EPYC).", "r²SCAN single point, 4 runs (spin-polarised): from 22 s (54 atoms, 18 k-points) to 75 s (90 atoms, 12 k-points) on 16 vCPUs (AMD EPYC), summing to 3.2 min.", "Together these used 52 vCPU-minutes."]}}